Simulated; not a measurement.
{"formula": "Zr4NbGa3", "space_group": "I4/mcm", "property": "surface energy and work function", "of": {"face": "(1 1 0)", "terminations": ["Nb2Ga2, with 2 Zr at 1.51 Å beneath it as cut", "2 Zr, with Ga at 0.90 Å beneath it as cut"]}, "method": {"name": "r²SCAN on a slab", "program": "dft", "known_error": "In our r²SCAN tests on four faces of Fe and Ni, work functions were 0.25 to 1.0 eV too low, and Fe's mean surface energy matched measurement; other magnets' are untested."}, "notes": ["The slab was started in the crystal's magnetic order, and no other was tried at the face.", "The surface stress is rough: in our test on one face of a metal, it went from 0.8 to 1.9 N/m with the mesh and the thickness.", "The moments are sizes, for each element's outermost atoms, however deep those lie. Each is within a sphere whose radius is about 0.4 of its atom's shortest bond, so a change in that bond at the face changes the value by that alone.", "The cut breaks 19.7 Zr–Ga (2.89 to 3.07 Å), 19.7 Zr–Nb (3.40 Å), 4.9 Nb–Ga (2.75 Å) and 4.9 Zr–Zr (3.01 Å) bonds per nm², for the two new faces together.", "The slab's two sides differ, so its energy and stress are their means, and any pair of numbers is in the order of the terminations.", "The slab is bare and stoichiometric. A learned potential (PET-OMat) chose its cut and starting positions, from which r²SCAN relaxed it, with its middle held. A reconstruction may have been missed, and no other thickness was tried."], "caution": "The crystal's structure or ground state is in some doubt; see the notes after the results.", "structure": {"cell": {"a": 10.781, "c": 5.317}, "sites": [["Zr", "16k", 0.0811, 0.2212, 0], ["Nb", "4b", 0, 0.5, 0.25], ["Ga", "4a", 0, 0, 0.25], ["Ga", "8h", 0.1581, 0.6581, 0]], "relaxed_in": "r²SCAN", "starting_structure": "a calculated one from the Materials Project", "slab": {"atoms": 64, "thickness_A": 15.2, "surface_cell": {"a": 5.32, "b": 15.25, "gamma": 90.0}}}, "values": {"mean_surface_energy_J_per_m2": 1.89, "work_function_eV": [4.65, 3.46], "mean_tensile_surface_stress_averaged_over_directions_N_per_m": 1.8, "outer_atoms_move_out_from_slab_middle_A": [{"Ga": -0.08, "Nb": -0.24}, {"Zr": -0.08}], "moment_within_spheres_of_topmost_atoms_μB": [{"Zr": 0.01}, {"Zr": 0.41}], "their_moment_within_spheres_in_the_crystal_μB": [{"Zr": 0.33}, {"Zr": 0.33}]}, "ground_state": {"method": "r²SCAN", "program": "dft", "energy_above_hull_meV_per_atom": 1, "magnetic_order": "antiferromagnetic", "kind_of_order_is_decided_in_this_method": false}, "notes_on_the_results": {"notes": ["The remaining notes are on the crystal's structure and ground state.", "The magnetic order is undecided, since the lowest states are too close to rank with confidence. DFT often gives a metal weak moments that the real one lacks, so this one's may not be real."]}, "run_times": {"this_property": ["The learned potential PET-OMat, first guess at the structure, which DFT may not use (32 atoms): 8 s on 4 vCPUs (AMD EPYC).", "The learned potential PET-OMat, screening and relaxations of candidate slabs, 4 runs (at most 96 atoms): from 55 s (1 face) to 1.8 min (8 faces) on 16 vCPUs, summing to 5.1 min.", "r²SCAN relaxation in a fixed cell, 3 runs (spin-polarised, cell with vacuum): from 2.9 min (32 atoms, 28 k-points, 5 steps) to 7.1 min (96 atoms, 12 k-points, 6 steps) on 16 vCPUs (AMD EPYC), summing to 14 min.", "r²SCAN single point, 6 runs (spin-polarised): from 85 s (32 atoms, 462 k-points) to 14 min (96 atoms, 30 k-points, cell with vacuum) on 16 vCPUs (AMD EPYC), summing to 31 min.", "Together these used 13 vCPU-hours.", "These runs were for 3 cuts of its faces together."]}}